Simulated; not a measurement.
{"molecule": "P(OEt)3", "what": "How triethoxyphosphine ionises, takes up an electron and breaks into ions, in the gas", "formula": "C6H15O3P", "ligands": {"OEt": "ethoxo"}, "about": "Each species is calculated as one molecule in vacuum, in its lowest form found. Molecules are chosen to fill series, and some have never been made.", "series": ["The ions of M(OEt)3, in the gas", "The ions of PX3, in the gas", "The ions of PH₃₋ₙ(OEt)ₙ, in the gas", "The ions of PCl₃₋ₙ(OEt)ₙ, in the gas", "The ions of P(OEt)ₙ, in the gas", "Ions by the loss of OEt from M(OEt)3, in the gas", "Ions by the loss of X from PX3, in the gas", "Ions by the loss of OEt from P(OEt)ₙ, in the gas"], "method": {"program": "PySCF 2.15.1, with density fitting. Our own code converges most of its orbitals, by direct minimisation, moves the atoms, and does some of its sums in a faster order.", "structures": "Relaxed in ωB97X-D3(BJ) and def2-TZVP (def2-SVP on C and H past 12 atoms), with core potentials beyond Kr, and with diffuse s and p functions for an anion. Differences of its forces gave the harmonic vibrations. Hirshfeld's charges and spins rest on spherical, spin-restricted Hartree–Fock atoms in their ground configurations, with fractional fillings.", "search": "A neutral's shapes, conformers and spins were searched with the learned potential OrbMol-v2, and then with DFT. Each ion was relaxed in its likely spins, first in def2-SVP, from the neutral's structure, from forms that the potential proposed and, with up to 8 atoms, from stretched and bent ones. It's the lowest form that any start reached, even if its bonds changed. Other isomers weren't searched for, and may lie lower.", "energies": "Differences of single points on those structures, with all electrons and scalar relativity (X2C), in x2c-TZVPPall with diffuse s, p and d functions (on H, x2c-TZVPall with a diffuse s). Each electronic state is the lowest found in ωB97X-D3(BJ), and the other methods start from it. Open shells are unrestricted, and so is a singlet where that was found to lower it. The main method is ωB97M-V, whose VV10 term is added after convergence, and B2GP-PLYP is a double hybrid. Each species has the spin that is lowest in ωB97M-V, unless all three other functionals put another lower. PBE0, and r²SCAN more so, tend to spread a hole or an extra electron too widely, which makes such ions too stable. An anion counts only if it holds its electron, in ωB97M-V and at its own structure, since the energy of one that doesn't depends on the basis.", "CCSD(T)": "On BHandHLYP's determinant of the same state, in x2c-QZVPPall with diffuse s to f functions (on H, x2c-TZVPPall with diffuse s and p). The empty orbitals are cut to the natural ones with fillings over about 10⁻⁴, and MP2 adds the rest. The valence is correlated, with the outer core of groups 1 to 12 and the filled d shell of groups 13 and 14. It isn't extrapolated to a complete basis.", "shared_terms": "Every method's value includes the same spin–orbit shift, from two-component X2C with Boettger's screening, in a split-valence basis, with 30% exact and 70% non-collinear Slater exchange, whose spin part is scaled where a transition metal's spin would otherwise change. In tests that scaling itself lowered a state by up to 0.14 eV (2% of an ionisation energy), and which states had it isn't recorded. The shift can also miss much of a degenerate level's lowering, which matters most in small radicals of heavy metals. Adiabatic values and thresholds are for 0 K, with the same unscaled zero-point energies. Vertical ones have none. An affinity is positive where the anion lies below the neutral.", "neutrals_whose_search_was_refined_in_PBE0-D3(BJ)_in_dft": ["P(OEt)3", "P(OEt)2", "OEt"]}, "checks_against_measurements": ["On 58 measured vertical ionisation energies of main-group molecules (all closed-shell, and mostly halides, hydrides and organics), ωB97M-V is off by a mean of 0.14 eV (1.3%), which passes the limit of 3% that was set beforehand, as do its trends. It had no case like this one, so this counts as unchecked.", "On 34 measured adiabatic ionisation energies of main-group molecules (mostly small hydrides, halides and alkyls, and none of Ga, In, Sn or Zn), ωB97M-V is off by a mean of 0.16 eV (1.6%), which passes the limit of 3% that was set beforehand, as do its trends. It had no case like this one, so this counts as unchecked.", "On 16 measured thresholds of dissociative ionisation (of halomethanes, three hydrides and three carbonyls), ωB97M-V is off by a mean of 0.25 eV (2.1%), which passes the limit of 3% that was set beforehand, as do its trends. It had no case like this one, so this counts as unchecked.", "Vertical affinities and the other thresholds have no check of their own."], "check_of_the_search": "120 of these molecules, of up to 25 atoms, were drawn at random and calculated again from other starts, with twice the search. Of 63 main-group ones, 59 kept their ionisation energies and adiabatic affinity within 0.05 eV (about 0.5% of an ionisation energy), and in 1 a value changed by over 0.2 eV or only one search found the ion. Of 57 with a transition metal, 54 kept their ionisation energies and adiabatic affinity within 0.05 eV (about 0.5% of an ionisation energy), and in none a value changed by over 0.2 eV or only one search found the ion.", "check_in_a_second_code": "Psi4 1.11 repeated ωB97M-V's single points for 56 small molecules drawn at random, from its own first guess and with no search for the electronic state. Of 99 adiabatic ionisation energies and affinities, 88 agree within 0.02 eV (about 0.2% of an ionisation energy, or 1% of an affinity), and 9 differ by over 0.1 eV. In 8 of those Psi4's total energies are the higher, as they would be if it stopped in a higher state. The median difference is 0.3 meV. ", "doubts": ["Some of these results are doubtful; see the notes after them."], "ionisation": {"vertical_ionisation_energy": {"eV": {"ωB97M-V": 8.95, "PBE0-D3(BJ)": 8.7, "r²SCAN-D4": 8.52, "B2GP-PLYP-D3(BJ)": 8.85, "CCSD(T)": 9.0}, "agreement": "They agree on its sign, and span 0.48 eV (5% of ωB97M-V's).", "of_which_eV": {"spin–orbit": 0.0}}, "adiabatic_ionisation_energy": {"eV": {"ωB97M-V": 7.89, "PBE0-D3(BJ)": 7.65, "r²SCAN-D4": 7.51, "B2GP-PLYP-D3(BJ)": 7.71, "CCSD(T)": 7.88}, "agreement": "They agree on its sign, and span 0.38 eV (5% of ωB97M-V's).", "of_which_eV": {"zero-point": 0.01, "spin–orbit": 0.0}}, "the_ion's_relaxation_from_the_neutral's_structure_in_ωB97M-V_eV": -1.07, "the_orbital_that_is_emptied_in_ωB97M-V": {"percent_on": {"O 2p": 40, "P 3p": 30, "P 3s": 19, "C 2p": 4}, "rms_radius_Å": 1.7, "without_that_electron_it_is_a": "doublet"}}, "attachment": {"notes": ["At the neutral's structure, P(OEt)3⁻ isn't bound in these calculations, so no vertical affinity is given.", "No form of P(OEt)3⁻ was found that holds its electron and lies less than 1 eV above P(OEt)3, in ωB97X-D3(BJ) and without zero-point energy."]}, "breaking": {"a_threshold_is": "The least energy that an electron has to bring, for two parts at rest in their lowest forms. An ion can appear later than that, since no barrier or rate of breaking is calculated, and attachment happens only at the molecule's resonances, which aren't calculated either. A negative threshold means that the step gives out energy. To break a bond into neutrals or an ion pair, an electron usually has to excite the molecule first, which can take several eV more than the energy given. Only the breaks that are listed were calculated, and another, such as one within a ligand or the loss of H2 or HX, may need less.", "breaks": [{"parts": [{"species": "P(OEt)2", "name": "diethoxophosphorus", "spins": {"P(OEt)2": "doublet", "P(OEt)2⁺": "singlet", "P(OEt)2⁻": "singlet"}, "in_ωB97M-V_eV": {"adiabatic ionisation energy": 6.13, "adiabatic electron affinity": 0.6}}, {"species": "OEt", "name": "ethoxyl radical", "spins": {"OEt": "doublet", "OEt⁺": "singlet", "OEt⁻": "singlet"}, "in_ωB97M-V_eV": {"adiabatic ionisation energy, to OEt⁺ (rearranged)": 6.28, "adiabatic electron affinity": 1.55}, "notes": ["OEt⁺ has 1 stretched or broken C–H bond (1.89 Å) and 1 new O–H contact at a bonding distance (0.98 Å).", "In the search's def2-SVP, the lowest form with the neutral's bonds is a triplet 3.9 eV higher, which may not be a minimum."]}], "thresholds": [{"bond dissociation energy at 0 K": "P(OEt)3 → P(OEt)2 + OEt", "eV": {"ωB97M-V": 3.93, "PBE0-D3(BJ)": 3.69, "r²SCAN-D4": 3.63, "B2GP-PLYP-D3(BJ)": 3.9, "CCSD(T)": 4.03}, "agreement": "They agree on its sign, and span 0.40 eV (10% of ωB97M-V's).", "of_which_eV": {"zero-point": -0.23, "spin–orbit": 0.0}}, {"dissociative ionisation": "e⁻ + P(OEt)3 → P(OEt)2⁺ + OEt + 2 e⁻", "eV": {"ωB97M-V": 10.07, "PBE0-D3(BJ)": 10.02, "r²SCAN-D4": 9.94, "B2GP-PLYP-D3(BJ)": 10.08, "CCSD(T)": 10.24}, "agreement": "They agree on its sign, and span 0.30 eV (3% of ωB97M-V's).", "of_which_eV": {"zero-point": -0.19, "spin–orbit": 0.0}, "dissociation_energy_of_P(OEt)3⁺_into_these_in_ωB97M-V_eV": 2.18}, {"dissociative ionisation": "e⁻ + P(OEt)3 → P(OEt)2 + OEt⁺ (rearranged) + 2 e⁻", "eV": {"ωB97M-V": 10.21, "PBE0-D3(BJ)": 10.1, "r²SCAN-D4": 10.07, "B2GP-PLYP-D3(BJ)": 10.19, "CCSD(T)": 10.34}, "agreement": "They agree on its sign, and span 0.27 eV (3% of ωB97M-V's).", "of_which_eV": {"zero-point": -0.12, "spin–orbit": 0.0}, "dissociation_energy_of_P(OEt)3⁺_into_these_in_ωB97M-V_eV": 2.33}, {"dissociative attachment": "e⁻ + P(OEt)3 → P(OEt)2⁻ + OEt", "eV": {"ωB97M-V": 3.33, "PBE0-D3(BJ)": 3.21, "r²SCAN-D4": 3.16, "B2GP-PLYP-D3(BJ)": 3.41, "CCSD(T)": 3.41}, "agreement": "They agree on its sign, and span 0.25 eV (8% of ωB97M-V's).", "of_which_eV": {"zero-point": -0.28, "spin–orbit": 0.0}}, {"dissociative attachment": "e⁻ + P(OEt)3 → P(OEt)2 + OEt⁻", "eV": {"ωB97M-V": 2.39, "PBE0-D3(BJ)": 2.23, "r²SCAN-D4": 2.14, "B2GP-PLYP-D3(BJ)": 2.29, "CCSD(T)": 2.37}, "agreement": "They agree on its sign, and span 0.25 eV (10% of ωB97M-V's).", "of_which_eV": {"zero-point": -0.23, "spin–orbit": 0.0}}, {"ion pair": "e⁻ + P(OEt)3 → P(OEt)2⁺ + OEt⁻ + e⁻", "eV": {"ωB97M-V": 8.52, "PBE0-D3(BJ)": 8.56, "r²SCAN-D4": 8.44, "B2GP-PLYP-D3(BJ)": 8.47, "CCSD(T)": 8.58}, "agreement": "They agree on its sign, and span 0.14 eV (2% of ωB97M-V's).", "of_which_eV": {"zero-point": -0.19, "spin–orbit": 0.0}}]}], "notes": ["In ωB97M-V the lowest dissociative ionisation here is e⁻ + P(OEt)3 → P(OEt)2⁺ + OEt + 2 e⁻, at 10.07 eV. It's the lowest in the other methods too.", "In ωB97M-V the lowest dissociative attachment here is e⁻ + P(OEt)3 → P(OEt)2 + OEt⁻, at 2.39 eV. It's the lowest in the other methods too."]}, "structures": [{"species": "P(OEt)3", "spin": "singlet", "in_ωB97X-D3(BJ)": {"parts": [{"part": "P", "count": 1, "Hirshfeld_charge_e": 0.28}, {"part": "OEt", "count": 1, "distances_Å": {"P–O": 1.611}, "Hirshfeld_charge_e": -0.09}, {"part": "OEt", "count": 1, "distances_Å": {"P–O": 1.629}, "Hirshfeld_charge_e": -0.09}, {"part": "OEt", "count": 1, "distances_Å": {"P–O": 1.643}, "Hirshfeld_charge_e": -0.1}], "angles_degrees": {"O–P–O": [97, 98, 104]}, "zero_point_energy_eV": 5.874, "atoms_Å": "P 0.000 0.000 0.000; C 1.162 1.161 -3.551; C 0.933 1.402 -2.072; O 0.741 0.131 -1.424; H 2.035 0.510 -3.709; H 1.342 2.117 -4.067; H 0.285 0.679 -4.009; H 0.047 2.034 -1.901; H 1.799 1.901 -1.608; C 1.482 2.237 2.824; C 0.381 1.459 2.131; O 0.775 1.200 0.782; H 2.417 1.656 2.841; H 1.674 3.185 2.298; H 1.193 2.467 3.862; H 0.189 0.503 2.653; H -0.564 2.029 2.124; C -2.668 0.066 -2.182; C -2.538 0.039 -0.668; O -1.414 0.805 -0.224; H -2.742 1.104 -2.544; H -3.573 -0.477 -2.499; H -1.795 -0.406 -2.658; H -2.444 -1.001 -0.305; H -3.426 0.480 -0.189"}}, {"species": "P(OEt)3⁺", "spin": "doublet", "⟨S²⟩_in_ωB97M-V": 0.75, "starts_relaxed": {"by the learned potential": 36, "by DFT": 3}, "in_ωB97X-D3(BJ)": {"parts": [{"part": "P", "count": 1, "Hirshfeld_charge_e": 0.56, "Hirshfeld_spin": 0.57}, {"part": "OEt", "count": 3, "distances_Å": {"P–O": 1.55}, "Hirshfeld_charge_e": 0.15, "Hirshfeld_spin": 0.14}], "angles_degrees": {"O–P–O": [109]}, "zero_point_energy_eV": 5.886, "atoms_Å": "P 0.000 0.000 0.000; C -0.628 1.298 -2.859; C 0.349 0.163 -2.652; O 0.040 -0.604 -1.427; H -1.663 0.928 -2.910; H -0.550 2.053 -2.060; H -0.397 1.799 -3.810; H 1.389 0.506 -2.556; H 0.288 -0.594 -3.443; C -2.422 -1.846 0.993; C -0.980 -2.298 0.970; O -0.050 -1.152 1.037; H -2.639 -1.251 1.891; H -2.679 -1.259 0.095; H -3.074 -2.733 1.004; H -0.711 -2.890 1.854; H -0.721 -2.862 0.062; C 0.695 2.259 2.165; C 1.727 1.342 1.549; O 1.285 0.835 0.233; H -0.238 1.721 2.401; H 0.468 3.107 1.503; H 1.092 2.659 3.110; H 2.664 1.863 1.315; H 1.944 0.462 2.170"}}], "notes_on_the_results": {"doubts": ["OEt keeps 1 imaginary mode, of up to 64i cm⁻¹, which pushing the atoms that way didn't remove."]}, "run_times": ["ωB97X-D3(BJ) relaxations of a neutral species, with its vibrations, and its single points in four functionals and with spin–orbit coupling, and its ions at that structure, its Hartree–Fock orbitals and its dipole in small fields, in PySCF, 2 runs (17 to 25 atoms): 590 to 1,223 s each on 8 vCPUs (AMD EPYC).", "CCSD(T) in a quadruple-zeta basis, in PySCF, 3 runs (25 atoms): 2,056 to 20,765 s each on 60 vCPUs (AMD EPYC, Intel Xeon).", "CCSD(T) in a quadruple-zeta basis, in PySCF, with no result as it ran out of memory, 2 runs: 6,283 to 6,765 s each on 60 vCPUs (AMD EPYC, Intel Xeon).", "search over the ions' shapes, conformers and spins, with the learned potential OrbMol-v2, 3 runs (8 to 25 atoms): 68 to 180 s each on 4 vCPUs (AMD EPYC, Intel Xeon).", "ωB97X-D3(BJ) relaxations of a cation, with its vibrations, and its single points in four functionals and with spin–orbit coupling, in PySCF, 2 runs (17 to 25 atoms): 486 to 2,034 s each on 8 vCPUs (AMD EPYC).", "ωB97X-D3(BJ) relaxations of an anion, in PySCF (25 atoms): 1,172 s on 8 vCPUs (Intel Xeon).", "CCSD(T) in a quadruple-zeta basis, in PySCF, 6 runs (17 atoms): 543 to 6,927 s each on 16 vCPUs (AMD EPYC, Intel Xeon).", "ωB97X-D3(BJ) relaxations of an anion, with its vibrations, and its single points in four functionals and with spin–orbit coupling, in PySCF (17 atoms): 827 s on 8 vCPUs (AMD EPYC).", "ωB97X-D3(BJ) relaxations of a neutral species, with its vibrations, and its single points in four functionals and with spin–orbit coupling, and its ions at that structure, its Hartree–Fock orbitals and its dipole in small fields, in PySCF (8 atoms): 363 s on 4 vCPUs (AMD EPYC).", "CCSD(T) in a quadruple-zeta basis, in PySCF, 3 runs (8 atoms): 28 to 244 s each on 4 vCPUs (AMD EPYC).", "ωB97X-D3(BJ) relaxations of a cation, with its vibrations, and its single points in four functionals and with spin–orbit coupling, in PySCF (8 atoms): 271 s on 4 vCPUs (AMD EPYC).", "ωB97X-D3(BJ) relaxations of an anion, with its vibrations, and its single points in four functionals and with spin–orbit coupling, in PySCF (8 atoms): 289 s on 4 vCPUs (AMD EPYC)."]}